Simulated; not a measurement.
{"formula": "Rb3Nb2Br9", "space_group": "P6_3/mmc", "property": "magnetic ordering temperature, exchange couplings and magnons", "method": {"name": "r²SCAN+rVV10 fit to collinear orders' energies, with a classical Monte Carlo", "program": "The DFT code and UppASD 6.0.2", "known_error": "On insulators in our tests, it came within a quarter of the measured ordering temperature for 8 of 17, and was mostly too high."}, "notes": ["Those differ slightly, which adds to the error of any difference between the runs, and can by itself fail a check.", "The couplings are from the energies of collinear orders, with the relaxed crystal held. 7 runs were made, in cells of up to 56 atoms. The k-meshes have 12 to 32 points.", "The Curie–Weiss temperature is much rougher than an ordering temperature, and can have the wrong sign where couplings compete.", "A coupling's neighbours are the number of such pairs that an atom of its first site has, on average.", "With the same couplings, quantum spins S would have mean-field and Curie–Weiss temperatures (S + 1)/S times as large as these classical ones.", "The remaining notes are on the crystal's structure and ground state.", "Without a U, the gap in r²SCAN+rVV10 of a compound with moments on an open d shell can be several times too narrow.", "r²SCAN+rVV10 can choose the wrong magnetic order, or give one to a crystal that really has none."], "caution": "Some of these results are doubtful; see the notes after them.", "values": {"neel_temperature_K": null, "mean_field_temperature_K": null, "curie_weiss_temperature_K": 618, "model_keeps_the_order": true, "magnon_bandwidth_meV": null, "mean_spins_with_what_they_induce_μB": {"Nb": 1.0}, "chief_couplings": [{"pair": "Nb–Nb", "distance_Å": 2.68, "neighbours": 1, "J_meV": 159.7}]}, "structure": {"cell": {"a": 7.578, "c": 17.659}, "sites": [["Rb", "2b", 0, 0, 0.25], ["Rb", "4f", "1/3", "2/3", 0.0706], ["Nb", "4f", "1/3", "2/3", 0.6741], ["Br", "6h", 0.4903, 0.9806, 0.25], ["Br", "12k", 0.17, 0.34, 0.5908]], "relaxed_in": "r²SCAN+rVV10", "starting_structure": "a measured one from the Crystallography Open Database"}, "ground_state": {"method": "r²SCAN+rVV10", "program": "dft", "energy_above_hull_meV_per_atom": 0, "magnetic_order": "antiferromagnetic"}, "notes_on_the_results": {"notes": ["They are fitted to E = −Σ J e·e over pairs of unit vectors, so a positive J favours parallel spins. There are 2 couplings, out to 7.5 Å, which take in those of longer bonds. Of the couplings, 1 is too small to tell from none, and taken as none. The fit misses the energies by 3.4 meV per spin, where those energies span 170 meV per spin. So large a misfit could hide weak couplings that matter, so the results are rough.", "All of one atom's couplings add up to: Nb +160 meV.", "In the model this order is stable against every small turn, so no spiral, canting or other order lies lower.", "In a classical Monte Carlo (UppASD) it is disordered even at a twenty-fifth of the 618 K of mean field, so no ordering temperature or magnons are given. Its couplings of over a twentieth of the strongest join the spins only into small groups."]}, "run_times": {"this_property": ["r²SCAN+rVV10 single point, 5 runs (spin-polarised): from 16 s (28 atoms, 32 k-points) to 38 s (56 atoms, 12 k-points) on 16 vCPUs (AMD EPYC), summing to 2.3 min.", "r²SCAN+rVV10 single point, 2 runs (28 atoms, 32 k-points, spin-polarised): 67 to 81 s each on 16 vCPUs (AMD EPYC).", "UppASD, classical Heisenberg Monte Carlo temperature scan with the model's ground state and spin waves (8 spins and 4 couplings per cell, supercells of some thousands of spins): 5 s on 16 vCPUs (AMD EPYC).", "Together these used 77 vCPU-minutes."]}}